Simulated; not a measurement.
{"formula": "Ba7Ga10", "space_group": "R-3m", "property": "relaxed structure and formation energy", "method": {"name": "r²SCAN", "program": "dft", "known_error": "On alloys and other crystals with few anions or none in our tests, it missed measured formation enthalpies by 0.05 eV per atom and volumes by 1.5% on average. Its competing phases and elements may have used any of our builds. Put on one zero, their energies agreed within 0.13 meV per atom in nine of ten, but about one magnetic run in fifty ended in another state."}, "notes": ["A learned potential took the relaxation's first steps, and DFT finished it. No distortion of lower symmetry was looked for, except any that an order of spins or orbitals brings, so the crystal may be unstable against one.", "The hull is built from a list of measured and predicted phases of these elements, in the same method. Most of those were relaxed by a learned potential and then loosely by DFT, which in a few left the potential's cell as it was.", "The states at the Fermi level are averaged over about 0.1 eV.", "A label such as Ba1 counts that element's sites, in the structure's order.", "The formation energy is relative to bcc Ba and α-Ga.", "Our list of phases has no other structure of this formula, so none was compared."], "caution": "Some of these results are doubtful; see the notes after them.", "structure": {"cell": {"a": 5.985, "c": 47.748}, "sites": [["Ba", "3a", 0, 0, 0], ["Ba", "6c", 0, 0, 0.14], ["Ba", "6c", 0, 0, 0.3706], ["Ba", "6c", 0, 0, 0.4462], ["Ga", "6c", 0, 0, 0.2182], ["Ga", "6c", 0, 0, 0.2982], ["Ga", "18h", 0.1526, 0.8474, 0.9254]], "relaxed_in": "r²SCAN", "before_relaxation": {"source": "a guess, made by putting other elements into another crystal's structure, and relaxing or resizing it with learned potentials", "space_group": "R-3m", "cell": {"a": 5.978, "c": 47.635}, "sites": [["Ba", "3a", 0, 0, 0], ["Ba", "6c", 0, 0, 0.1393], ["Ba", "6c", 0, 0, 0.3706], ["Ba", "6c", 0, 0, 0.4471], ["Ga", "6c", 0, 0, 0.2164], ["Ga", "6c", 0, 0, 0.2985], ["Ga", "18h", 0.1551, 0.8449, 0.9251]]}}, "values": {"formation_energy_eV_per_atom": -0.501, "energy_above_hull_meV_per_atom": 36, "cohesive_energy_eV_per_atom": 3.01, "band_gap_eV": 0.0, "states_at_fermi_level_per_eV_per_atom": 0.35, "unenhanced_sommerfeld_coefficient_mJ_per_K2_per_mol_of_atoms": 0.82, "density_g_per_cm3": 5.58, "volume_Å3_per_atom": 29.05, "magnetic_order": "ferromagnetic", "kind_of_order_is_decided_in_this_method": true, "net_moment_μB_per_formula_unit": 0.75, "dimensions_of_bonding": 3, "is_polar": false, "nearest_neighbours_Å": {"Ga–Ga": 2.66, "Ba–Ga": 3.46}, "neighbours": {"Ba1": "12 Ga (6 at 3.84 and 6 at 3.90 Å) and 6 Ba at 3.89 Å", "Ba2": "7 Ga (3 at 3.50, 3 at 3.65 and 1 at 3.73 Å) and 6 Ba (3 at 3.69 and 3 at 4.29 Å)", "Ba3": "10 Ga (4 at 3.46 and 6 at 3.49 Å) and 4 Ba (1 at 3.61 and 3 at 3.89 Å)", "Ba4": "9 Ga (3 at 3.46 and 6 at 3.51 Å) and 4 Ba (1 at 3.61 and 3 at 3.69 Å)", "Ga1": "3 Ga at 2.70 Å and 7 Ba (3 at 3.46, 3 at 3.65 and 1 at 3.73 Å)", "Ga2": "3 Ga at 2.66 Å and 7 Ba (4 at 3.46 and 3 at 3.84 Å) [1 more Ga at 3.82 Å]", "Ga3": "6 Ga (4 at 2.66 to 2.74 and 2 at 3.25 Å) and 6 Ba at 3.49 to 3.90 Å [distorted icosahedron]"}, "lowest_mixture_of_other_formulas": [{"formula": "Ba5Ga6", "space_group": "P6_3/mcm", "share_of_atoms": 0.647, "formation_energy_eV_per_atom": -0.515, "structure_is_from": "the Materials Project"}, {"formula": "BaGa2", "space_group": "P6/mmm", "share_of_atoms": 0.353, "formation_energy_eV_per_atom": -0.577, "structure_is_from": "the Materials Project"}], "energy_above_that_mixture_meV_per_atom": 36}, "notes_on_the_results": {"notes": ["The relaxed crystal is itself among the listed phases, one built by analogy with a form of Ba₇Al₁₀.", "DFT often gives a metal weak moments that the real one lacks, so this one's may not be real."]}, "run_times": {"relaxation_and_ground_state": ["The learned potential PET-MAD, first guess at the structure, which DFT may not use (17 atoms): 14 s on 4 vCPUs (AMD EPYC).", "r²SCAN single point, 2 runs (17 atoms): 14 s (100 k-points, light settings) and 25 s (25 k-points, spin-polarised) on 4 vCPUs.", "r²SCAN single point, 9 runs (17 atoms): from 10 s (100 k-points, spin-polarised, light settings) to 35 s (242 k-points, spin-polarised) on 16 vCPUs (AMD EPYC), summing to 2.8 min.", "r²SCAN relaxation (17 atoms, 100 k-points, 4 steps): 13 s on 16 vCPUs (AMD EPYC).", "r²SCAN single point with band energies (17 atoms, 242 k-points, bands at 80 k-points, spin-polarised): 34 s on 16 vCPUs (AMD EPYC).", "Together these used 61 vCPU-minutes."]}}